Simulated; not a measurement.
{"formula": "BiNiSe", "space_group": "Pmn2_1", "property": "electric field gradients and quadrupole couplings", "method": {"name": "r²SCAN", "program": "our DFT code", "known_error": "In our tests on 74 crystals, none a known magnet or with a U, 83 quadrupole couplings lay typically 10% from the measured ones, but small ones can be far off, and in four salts with nearly degenerate d orbitals Fe's Mössbauer splittings were mostly 1.6 to 3 times too large."}, "notes": ["The gradients are for atoms at rest. Vzz is the tensor's principal value of largest size. A coupling is the size of eQVzz/h, for the isotope's tabulated quadrupole moment Q (Stone, IAEA, INDC(NDS)-0833, 2021, and for Bi arXiv:2503.19488). The gradients are calculated with harder PAW data than usual, which can change the gradients at elements other than Bi by about a tenth.", "Spin–orbit coupling is left out, which can move the gradients at and beside Bi. In our tests it moved some heavy elements' by next to nothing, and Bi's in Bi₂Se₃ by over half.", "The gradient at Ni is less sure than the known error says. In our repeats of gradients over 0.3 × 10²¹ V/m² that passed our other checks, our DFT code's and VASP's sizes differed by over a quarter at 17 of 48 sites of Ni and 12 of 44 of Ir, against 4% of all others.", "The gradients are those of the magnetic state, whose order, uneven filling of the orbitals or slight distortion can give a site a gradient or an asymmetry that the structure's symmetry forbids. Where it makes a site's atoms differ, the largest is given. An NQR line leaves out the hyperfine field of that order, which would split it."], "caution": "Some of these results are doubtful; see the notes after them.", "structure": {"cell": {"a": 3.873, "b": 5.162, "c": 6.243}, "sites": [["Bi", "2a", 0, 0.0262, 0], ["Ni", "2a", 0, 0.2863, 0.3665], ["Se", "2a", 0, 0.4644, 0.7282]], "relaxed_in": "r²SCAN", "starting_structure": "a calculated one from the Alexandria database"}, "values": {"sites": {"Bi": {"Vzz_1e21_V_per_m2": 68.7, "asymmetry": 0.1, "Vzz_axis": "towards a neighbouring Se", "isotope": "209Bi", "quadrupole_coupling_size_MHz": 701, "highest_NQR_line_MHz": 117}, "Ni": {"Vzz_1e21_V_per_m2": 2.07, "asymmetry": 0.43, "isotope": "61Ni", "quadrupole_coupling_size_MHz": 8.12, "highest_NQR_line_MHz": 4.19}, "Se": {"Vzz_1e21_V_per_m2": 10.1, "asymmetry": 0.93}}}, "ground_state": {"method": "r²SCAN", "program": "our DFT code", "energy_above_hull_meV_per_atom": 12, "magnetic_order": "ferromagnetic"}, "notes_on_the_results": {"notes": ["Among the atoms of Bi, Vzz lies along 2 different directions.", "By Löwdin's projections, Bi's p orbital along the axis of Vzz holds 0.80 electrons, and the two across it 1.11 each on average. These counts move charge from anions to cations, so they compare only between sites with like neighbours, and to about 0.03 electron. In our tests such counts followed large changes of a gradient, but not always those of about 10%.", "At Ni and Se, a coarser mesh of k-points may change the gradient by up to a quarter, or by 0.04 × 10²¹ V/m² where it is small.", "Where the asymmetry is near 1, Vzz's sign and axis say little.", "The remaining notes are on the crystal's structure and ground state.", "DFT often gives a metal weak moments that the real one lacks, so this one's may not be real."]}, "run_times": {"this_property": ["Our DFT code, r²SCAN single point with electric field gradients, 2 runs (6 atoms, spin-polarised, 800 eV cutoff): 5.2 min (1,512 k-points) and 10 min (3,168 k-points) on 16 vCPUs (Intel Xeon).", "Our DFT code, r²SCAN single point (6 atoms, 704 k-points, spin-polarised): 4.4 min on 4 vCPUs (Intel Xeon).", "Together these used 4.4 vCPU-hours."]}}